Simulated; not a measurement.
{"formula": "Tl2PaBr4Cl2", "space_group": "C2/m", "property": "electric field gradients and quadrupole couplings", "method": {"name": "r²SCAN+rVV10", "program": "dft", "known_error": "In our tests on 74 crystals, none a known magnet or with a U, 83 quadrupole couplings lay typically 10% from the measured ones, but small ones can be far off, and in four salts with nearly degenerate d orbitals Fe's Mössbauer splittings were mostly 1.6 to 3 times too large."}, "notes": ["The gradients are for atoms at rest. Vzz is the tensor's principal value of largest size. A coupling is the size of eQVzz/h, for the isotope's tabulated quadrupole moment Q (Stone, IAEA, INDC(NDS)-0833, 2021).", "Spin–orbit coupling is left out, which can move the gradients at and beside Tl and Pa. In our tests it moved some heavy elements' by next to nothing, and Bi's in Bi₂Se₃ by over half.", "We haven't compared a gradient at Tl with measurement, so the known error doesn't cover it.", "The gradients are those of the magnetic state, whose order, uneven filling of the orbitals or slight distortion can give a site a gradient or an asymmetry that the structure's symmetry forbids. Where it makes a site's atoms differ, the largest is given. An NQR line leaves out the hyperfine field of that order, which would split it.", "The remaining notes are on the crystal's structure and ground state.", "Few compounds of Pa have been made, so a missing competing phase is likelier than usual.", "A partly filled 5f shell has several states in r²SCAN, and a calculation can end in one that is up to 0.1 eV per atom above the lowest, with another gap and another ranking of the magnetic orders.", "r²SCAN puts the filled 5f levels of protactinium too high and the empty ones too low, so the real gap may be much wider than r²SCAN's, as it was by 1.5 to 2 eV in our tests of three dioxides.", "With spin–orbit coupling a gap in r²SCAN+rVV10 is usually too narrow, so it needn't be nearer the real one than the gap without.", "r²SCAN+rVV10 can choose the wrong magnetic order, or give one to a crystal that really has none."], "caution": "The crystal's structure or ground state is in some doubt; see the notes after the results.", "values": {"sites": {"Tl": {"Vzz_1e21_V_per_m2": -4.31, "asymmetry": 0.03}, "Pa": {"Vzz_1e21_V_per_m2": null}, "Br": {"Vzz_1e21_V_per_m2": -3.73, "asymmetry": 0.51, "isotope": "79Br", "quadrupole_coupling_size_MHz": 27.8, "highest_NQR_line_MHz": 14.5}, "Cl": {"Vzz_1e21_V_per_m2": 0.92, "asymmetry": 0.49, "Vzz_axis": "at 28° to its shortest bond (to Pa)", "isotope": "35Cl", "quadrupole_coupling_size_MHz": 1.81, "highest_NQR_line_MHz": 0.942}}}, "structure": {"cell": {"a": 12.714, "b": 7.567, "c": 7.736, "beta": 127.74}, "sites": [["Tl", "4i", 0.2427, 0, 0.7416], ["Pa", "2a", 0, 0, 0], ["Br", "8j", 0.0453, 0.2572, 0.7913], ["Cl", "4i", 0.2527, 0, 0.3332]], "relaxed_in": "r²SCAN+rVV10", "starting_structure": "a calculated one from the Alexandria database"}, "ground_state": {"method": "r²SCAN+rVV10", "program": "dft", "energy_above_hull_meV_per_atom": 8, "magnetic_order": "ferromagnetic", "kind_of_order_is_decided_in_this_method": false}, "notes_on_the_results": {"notes": ["In 10²¹ V/m², Vzz comes out as −17.5 (asymmetry 0.50) at Pa. That isn't given as a value, since the f shell may be partly filled, and this calculation can't be relied on for which of its orbitals are filled.", "By Löwdin's projections, Cl's p orbital along the axis of Vzz holds 1.75 electrons, and the two across it 1.80 each on average. These counts move charge from anions to cations, so they compare only between sites with like neighbours, and to about 0.03 electron. In our tests an imbalance of under 0.2 electron followed the gradient poorly.", "The remaining notes are on the crystal's structure and ground state.", "The crystal's relaxation moved far from the starting structure.", "The ground state's moments on protactinium are the spins alone, without the orbital moments that spin–orbit coupling brings. The real moments on protactinium, and their order, may be quite different, or they may vanish.", "The magnetic order is undecided, since the lowest states are too close to rank with confidence. The spins lie 7.4 Å or more apart and hardly couple, so they would be paramagnetic at all but the lowest temperatures.", "The gap depends on the order: in r²SCAN+rVV10 and on the same k-points, another state, with opposed spins and no net moment, has a gap that is 0.08 eV wider."]}, "run_times": {"this_property": ["r²SCAN+rVV10 single point with electric field gradients (9 atoms, 128 k-points, spin-polarised): 28 s on 16 vCPUs (Intel Xeon).", "r²SCAN+rVV10 single point (9 atoms, 128 k-points, spin-polarised): 45 s on 16 vCPUs (Intel Xeon).", "Together these used 19 vCPU-minutes."]}}